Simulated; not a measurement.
{"formula": "Pb2BiVO6", "space_group": "P2_1/c", "property": "orbital make-up of the electronic states", "method": {"name": "r²SCAN+rVV10, with Löwdin's projections of the states", "program": "our DFT code", "known_error": "In our tests on 61 crystals, our DFT code and VASP agreed within 0.05 eV on a centre and 1 point on a share nine times in ten, but another choice of orbitals often changes a share by 10 to 60% of itself, and typically moves a centre by 0.1 eV, or by 0.3 for an early metal's d and 0.7 for a metal's p."}, "notes": ["Our DFT code projects the states on free atoms' orbitals, made orthogonal by Löwdin's method, and our own script averages over energy, so counts and shares are approximate.", "A shell's centre is the mean energy of the middle 80% of its filled states, over all its element's atoms, and its marks are the means around their 10% and 90% points. Its count includes its share of the bonds, so a formally empty shell has one too.", "What a shell has below the lowest energy that is counted, as in the 2s bands of N, O and F, is left out, so its count can be short.", "Energies are from the valence-band top, and states are counted down to −12 eV, or −17 for Pb 6s and Bi 6s. A shell may have gaps between its marks, so its centre is a mean and needn't be a level. Weight in a distant band can pull a mark far out, and the centre too.", "The shares of the highest filled and the lowest empty state are means over any states that are degenerate with them. Those within 0.3 eV can differ, since a flatter band nearby can outweigh that state.", "The rest of the states lies in shells that aren't named, such as most elements' outer s, or in no orbital, as between the atoms. Most metals' empty p shells aren't projected on, so their neighbours' counts and shares take in part of that weight.", "These states are calculated without spin–orbit coupling, which would split Bi 6p and Pb 6p.", "The remaining notes are on the crystal's structure and ground state.", "Without spin–orbit coupling, a wide gap in r²SCAN+rVV10 of an oxide of Bi is typically within about 10% of the measured edge of absorption.", "With spin–orbit coupling a gap in r²SCAN+rVV10 is usually too narrow, so it needn't be nearer the real one than the gap without."], "caution": "The crystal's structure or ground state is in some doubt; see the notes after the results.", "values": {"filled_shells": {"Pb 6s": {"electrons_per_atom": 1.8, "centre_eV": -5.53, "lower_mark_eV": -7.3, "upper_mark_eV": -0.6}, "Pb 6p": {"electrons_per_atom": 1.0, "centre_eV": -3.15, "lower_mark_eV": -4.9, "upper_mark_eV": -1.0}, "Bi 6s": {"electrons_per_atom": 1.7, "centre_eV": -8.21, "lower_mark_eV": -10.0, "upper_mark_eV": -0.7}, "Bi 6p": {"electrons_per_atom": 1.3, "centre_eV": -3.62, "lower_mark_eV": -4.9, "upper_mark_eV": -1.2}, "V 3d": {"electrons_per_atom": 3.0, "centre_eV": -3.59, "lower_mark_eV": -4.8, "upper_mark_eV": -2.0}, "O 2p": {"electrons_per_atom": 4.9, "centre_eV": -2.62, "lower_mark_eV": -5.0, "upper_mark_eV": -0.9}}, "shares_within_0.3_eV_of_the_valence_band_top_percent": {"O 2p": 70, "Bi 6s": 11, "Pb 6s": 9, "Bi 6p": 3, "Pb 6p": 2, "V 3d": 2, "the rest": 2}, "shares_within_0.3_eV_of_the_conduction_band_bottom_percent": {"V 3d": 54, "O 2p": 16, "Pb 6p": 15, "Bi 6p": 9, "Pb 6s": 1, "the rest": 5}, "shares_of_the_highest_filled_state_percent": {"O 2p": 72, "Bi 6s": 13, "Pb 6s": 7, "Bi 6p": 3, "Pb 6p": 1, "V 3d": 1, "the rest": 3}, "shares_of_the_lowest_empty_state_percent": {"V 3d": 56, "Pb 6p": 21, "O 2p": 10, "Bi 6p": 7, "the rest": 5}}, "structure": {"cell": {"a": 7.736, "b": 5.723, "c": 29.405, "beta": 100.4}, "sites": [["Pb", "4e", 0.0857, 0.2111, 0.3225], ["Pb", "4e", 0.1532, 0.2239, 0.5757], ["Pb", "4e", 0.3143, 0.713, 0.2698], ["Pb", "4e", 0.362, 0.7411, 0.524], ["Bi", "4e", 0.3642, 0.7436, 0.8922], ["Bi", "4e", 0.4228, 0.7446, 0.6498], ["V", "4e", 0.1284, 0.2377, 0.9507], ["V", "4e", 0.177, 0.212, 0.1894], ["O", "4e", 0.0144, 0.2455, 0.72], ["O", "4e", 0.0872, 0.7435, 0.0427], ["O", "4e", 0.1198, 0.5073, 0.6496], ["O", "4e", 0.179, 0.5476, 0.4467], ["O", "4e", 0.1616, 0.1168, 0.4015], ["O", "4e", 0.1927, 0.0439, 0.6562], ["O", "4e", 0.2664, 0.1496, 0.4983], ["O", "4e", 0.3218, 0.0199, 0.8353], ["O", "4e", 0.3637, 0.5346, 0.8283], ["O", "4e", 0.3746, 0.1391, 0.2238], ["O", "4e", 0.4007, 0.0265, 0.0919], ["O", "4e", 0.417, 0.531, 0.0899]], "relaxed_in": "r²SCAN+rVV10", "starting_structure": "a calculated one from the Materials Project"}, "ground_state": {"method": "r²SCAN+rVV10", "program": "our DFT code", "energy_above_hull_meV_per_atom": 0, "magnetic_order": "none"}, "notes_on_the_results": {"notes": ["The remaining notes are on the crystal's structure and ground state.", "An estimate puts this formula's other structure higher. It rests on a stored DFT result in our DFT code's r²SCAN, shifted by a fit to the scale of our DFT code's r²SCAN+rVV10. Only the shift depends on a structure that a learned potential relaxed.", "The ground state's band edges weren't searched for again with spin–orbit coupling, so its gap with that may be too wide."]}, "run_times": {"this_property": ["Our DFT code, r²SCAN+rVV10 single point with density of states (80 atoms, 60 k-points, 240-point k-mesh for the density of states): 17 min on 16 vCPUs (Intel Xeon)."]}}